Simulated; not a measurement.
{"material": "AlN with B on 8.33% of the cation sites and Lu on 8.33% of the cation sites, stress-free", "wanted": "its permittivity, stiffness and piezoelectric constants", "series": ["AlN with 4 B on cation sites and 4 X on cation sites, in a cell of 48 formula units, stress-free: the element X changes", "AlN with n B on cation sites and n Lu on cation sites, in a cell of 48 formula units, stress-free: the number n changes", "AlN with 4 X on cation sites and 4 Lu on cation sites, in a cell of 48 formula units, stress-free: the element X changes"], "method": "Plane-wave PAW DFT in our DFT code, at 0 K, in a neutral periodic cell of 48 formula units, Al40B4Lu4N48, with a smooth cutoff centred at 570 eV (510 in HSE06). Structures were searched with the learned potential PET-MAD, and relaxed on the forces of r²SCAN+rVV10. The cations are in one fixed quasi-random arrangement. The cell's a and c are relaxed, and it keeps its hexagonal shape. Values in r²SCAN, PBEsol, LDA and HSE06 are each relaxed again in that functional, on its own lattice. Gaps are between the last filled and the first empty level on four k-points that include Γ, after a search for lower electronic states. Optical permittivities and Born charges are by perturbation theory, on k-points that our DFT code refines. The ions' harmonic response, the stiffness and the Berry phases are by finite differences on the k-point (¼, ¼, ¼), and in HSE06 on those four points.", "definitions": "Permittivities are relative and at fixed strain, stiffnesses are at fixed field, and piezoelectric constants are the proper ones. All are those of one domain, with no part from moving walls, hopping defects or a change of phase. Axis 3 is c, from a cation to the anion that it bonds along c, and the tensors are averaged about it. d33f = e33/C33 and e31f = e31 − e33·C13/C33 are a clamped film's, kt² = e33²/(e33² + ε₀·ε33·C33), and the sound speed is the longitudinal one at open circuit. The effective polar frequency is that at which one vibration with all the Born charges' strength would give the ions' part of the permittivity. The shifts are means along axis 3, for a field or a strain along it, and linearity is tested only there. Coordinations are Hoppe's effective ones.", "known_errors": ["Mean errors of r²SCAN+rVV10 against measurements at room temperature, with marks that were set beforehand: undoped wurtzites' stiffness, 5% on 15 values (mark 10%); undoped wurtzites' piezoelectric constants, 17% on 6 values (mark 20%); undoped wurtzites' static permittivity, 8% on 5 values (mark 15%); AlScN's stiffness, 5% on 14 values (mark 10%) and 8% on 6 changes with doping (mark 50%); AlScN's piezoelectric constants e, 10% on 11 values (mark 20%) and 22% on 2 changes with doping (mark 50%); AlScN's piezoelectric constants d, 13% on 7 values (mark 30%); d33 in wurtzite alloys other than AlScN, 57% on 4 values (mark 30%), which misses; their gain in d33, 37% on 6 changes with doping (mark 50%); AlN alloys' coupling, 36% on 7 values (mark 30%) and 65% on 2 changes with doping (mark 50%), which misses; AlN alloys' sound speed, 6% on 5 values (mark 7%) and 20% on 3 changes with doping (mark 50%); AlN alloys' static permittivity, 19% on 8 values (mark 20%); wurtzites' optical permittivity, 12% on 11 values (mark 10%) and 37% on 5 changes with doping (mark 50%), which misses.", "For AlN and its alloys alone, the sizes were off by these amounts: static permittivity −35 to +15% (9 values); constants e −13 to +24% (14 values); constants d −22 to +28% (9 values); coupling −4 to +94% (7 values); stiffness −16 to +14% (19 values); optical permittivity −6 to −3% (3 values).", "Most alloys' measured values are films' or resonators', and laboratories differ by up to about half, so that error may not all be the method's. Strained films, GaN's piezoelectric constants and hosts other than AlN, GaN and ZnO weren't checked against measurements.", "Against denser k-meshes, in three alloys, the semilocal permittivities, stiffnesses and e33 moved by 0.2% at most, and the shears' e by under 2%.", "In 8 polar cells VASP, along our DFT code's patterns of shifts, differed on average by 12.6% in the ions' part of ε33, 1.2% in e33 and 0.3% in C33.", "In 12 nitride alloys, the standard deviation between two or three quasi-random arrangements was 0 to 8% in e33, 1 to 12% in d33f and 0 to 5% in ε33."], "phases": {"wurtzite": {"static_permittivity_33": {"r²SCAN+rVV10": 10.52, "r²SCAN": 10.59, "PBEsol": 11.09, "LDA": 10.79, "HSE06": 10.41}, "static_permittivity_11": {"r²SCAN+rVV10": 8.99, "r²SCAN": 9.08, "PBEsol": 9.4, "LDA": 9.17, "HSE06": 8.84}, "optical_permittivity_33": {"r²SCAN+rVV10": 4.68, "r²SCAN": 4.66, "PBEsol": 5.11, "LDA": 5.01, "HSE06": 4.56}, "optical_permittivity_11": {"r²SCAN+rVV10": 4.55, "r²SCAN": 4.53, "PBEsol": 4.95, "LDA": 4.87, "HSE06": 4.43}, "e33_C_per_m2": {"r²SCAN+rVV10": 1.6, "r²SCAN": 1.54, "PBEsol": 1.67, "LDA": 1.74, "HSE06": 1.62}, "e31_C_per_m2": {"r²SCAN+rVV10": -0.5, "r²SCAN": -0.47, "PBEsol": -0.57, "LDA": -0.59, "HSE06": -0.53}, "e15_C_per_m2": {"r²SCAN+rVV10": -0.28, "r²SCAN": -0.24, "PBEsol": -0.33, "LDA": -0.36, "HSE06": -0.3}, "d33_pm_per_V": {"r²SCAN+rVV10": 6.6, "r²SCAN": 6.3, "PBEsol": 7.7, "LDA": 7.7, "HSE06": 6.8}, "d31_pm_per_V": {"r²SCAN+rVV10": -2.6, "r²SCAN": -2.5, "PBEsol": -3.2, "LDA": -3.2, "HSE06": -2.8}, "d15_pm_per_V": {"r²SCAN+rVV10": -2.6, "r²SCAN": -2.2, "PBEsol": -3.3, "LDA": -3.4, "HSE06": -2.8}, "d33f_pm_per_V": {"r²SCAN+rVV10": 4.68, "r²SCAN": 4.54, "PBEsol": 5.28, "LDA": 5.26, "HSE06": 4.78}, "e31f_C_per_m2": {"r²SCAN+rVV10": -1.08, "r²SCAN": -1.01, "PBEsol": -1.21, "LDA": -1.27, "HSE06": -1.12}, "thickness_coupling_kt2_percent": {"r²SCAN+rVV10": 7.4, "r²SCAN": 7.0, "PBEsol": 8.3, "LDA": 8.8, "HSE06": 7.7}, "C33_GPa": {"r²SCAN+rVV10": 341, "r²SCAN": 340, "PBEsol": 317, "LDA": 332, "HSE06": 338}, "C11_GPa": {"r²SCAN+rVV10": 359, "r²SCAN": 357, "PBEsol": 337, "LDA": 353, "HSE06": 358}, "C12_GPa": {"r²SCAN+rVV10": 137, "r²SCAN": 133, "PBEsol": 133, "LDA": 141, "HSE06": 137}, "C13_GPa": {"r²SCAN+rVV10": 122, "r²SCAN": 119, "PBEsol": 121, "LDA": 128, "HSE06": 123}, "C44_GPa": {"r²SCAN+rVV10": 108, "r²SCAN": 109, "PBEsol": 100, "LDA": 104, "HSE06": 109}, "sound_speed_along_c_km_per_s": {"r²SCAN+rVV10": 9.44, "r²SCAN": 9.42, "PBEsol": 9.16, "LDA": 9.28, "HSE06": 9.41}, "gap_eV": {"r²SCAN+rVV10": 4.14, "r²SCAN": 4.15, "PBEsol": 3.48, "LDA": 3.72, "HSE06": 4.9}, "lattice_constants_A": {"r²SCAN+rVV10": [3.12, 4.946], "r²SCAN": [3.124, 4.953], "PBEsol": [3.126, 4.952], "LDA": [3.101, 4.913], "HSE06": [3.123, 4.941]}, "what_explains_them_in_r²SCAN+rVV10": {"c_over_a": 1.585, "mean_u": 0.3829, "least_and_most_buckling_of_a_column_A": [0.41, 0.8], "volume_per_cation_site_A3": 20.85, "density_g_per_cm3": 4.14, "by_element": {"Al": {"coordination": 4.0, "bond_A": 1.894, "bader_charge_e": 2.5, "born_charge_11_33_e": [2.57, 2.74], "shift_against_N_pm_per_MV_per_cm": 0.24, "shift_against_N_pm_per_percent_of_strain": 0.95}, "B": {"coordination": 3.6, "bond_A": 1.627, "bader_charge_e": 2.19, "born_charge_11_33_e": [2.4, 2.41], "shift_against_N_pm_per_MV_per_cm": 0.21, "shift_against_N_pm_per_percent_of_strain": -0.05}, "Lu": {"coordination": 4.0, "bond_A": 2.119, "bader_charge_e": 1.91, "born_charge_11_33_e": [2.87, 2.98], "shift_against_N_pm_per_MV_per_cm": 0.27, "shift_against_N_pm_per_percent_of_strain": 1.98}, "N": {"coordination": 3.6, "bond_A": 1.853, "bader_charge_e": -2.42, "born_charge_11_33_e": [-2.58, -2.73]}}, "largest_shear_stress_that_the_held_shape_leaves_GPa": 1.2, "effective_polar_frequency_11_33_per_cm": [624, 575], "ions'_part_of_the_permittivity_33": {"linear": 5.84, "between fields of ±1 MV/cm": 5.84}, "with_the_ions_clamped": {"e33_C_per_m2": -0.47, "C33_GPa": 460}, "ions'_part_of_e33_C_per_m2": {"linear": 2.07, "between strains of ±0.5%": 2.07}}}}, "changes": {"from": "AlN, stress-free", "the wurtzite phase's static permittivity along c": {"r²SCAN+rVV10": 1.37, "r²SCAN": 1.42, "PBEsol": 1.3, "LDA": 1.26, "HSE06": 1.26, "methods_agree_on_the_sign": "yes"}, "the wurtzite phase's e33, in C/m²": {"r²SCAN+rVV10": 0.09, "r²SCAN": 0.08, "PBEsol": 0.08, "LDA": 0.1, "HSE06": 0.09, "methods_agree_on_the_sign": "yes"}, "the wurtzite phase's d33 with its plane clamped, in pm/V": {"r²SCAN+rVV10": 0.76, "r²SCAN": 0.73, "PBEsol": 0.8, "LDA": 0.83, "HSE06": 0.76, "methods_agree_on_the_sign": "yes"}, "the wurtzite phase's thickness coupling kt², in %": {"r²SCAN+rVV10": 0.6, "r²SCAN": 0.6, "PBEsol": 0.7, "LDA": 0.9, "HSE06": 0.6, "methods_agree_on_the_sign": "yes"}, "the wurtzite phase's C33, in GPa": {"r²SCAN+rVV10": -43, "r²SCAN": -44, "PBEsol": -37, "LDA": -39, "HSE06": -43, "methods_agree_on_the_sign": "yes"}}, "r²SCAN+rVV10_structure_of_the_wurtzite_phase": {"cell_A": [[9.36, 0.0, 0.0], [0.0, 10.807, 0.0], [0.0, 0.0, 9.892]], "fractional_positions": {"Al": "0.9969 0.0017 0.0011; 0.1666 0.2483 0.0011; 0.0010 0.1613 0.2519; 0.1736 0.4123 0.2408; 0.0009 0.9999 0.5004; 0.1661 0.2458 0.4980; 0.0042 0.1655 0.7497; 0.1570 0.4227 0.7575; 0.0038 0.5060 0.9984; 0.1609 0.7600 0.9928; 0.0028 0.6779 0.2500; 0.1695 0.9244 0.2548; 0.0011 0.5025 0.5028; 0.1727 0.7588 0.5085; 0.0015 0.6700 0.7510; 0.1715 0.9208 0.7445; 0.3363 0.0040 0.9990; 0.5012 0.2396 0.9978; 0.3325 0.1633 0.2543; 0.4965 0.4036 0.2400; 0.5062 0.2439 0.4982; 0.3347 0.1741 0.7449; 0.3360 0.4971 0.9562; 0.5017 0.7622 0.9869; 0.4943 0.9263 0.2470; 0.4875 0.7608 0.5162; 0.4965 0.9217 0.7499; 0.8336 0.2394 0.9963; 0.6670 0.1577 0.2433; 0.6625 0.9994 0.4984; 0.8333 0.2468 0.5053; 0.6690 0.1596 0.7553; 0.8336 0.4122 0.7533; 0.6637 0.4981 0.9881; 0.8283 0.7550 0.9952; 0.8329 0.9200 0.2418; 0.6643 0.4920 0.5122; 0.8324 0.7526 0.5102; 0.6524 0.6635 0.7470; 0.8275 0.9196 0.7556", "B": "0.3341 0.0054 0.5057; 0.5429 0.3897 0.7678; 0.3197 0.6718 0.7694; 0.6648 0.0010 0.0022", "Lu": "0.3252 0.6589 0.2310; 0.3414 0.5003 0.5280; 0.8378 0.4136 0.2435; 0.6602 0.6690 0.2562", "N": "0.0019 0.0003 0.1931; 0.1651 0.2443 0.1939; 0.9981 0.1653 0.4436; 0.1588 0.4111 0.4351; 0.9978 0.9980 0.6916; 0.1681 0.2572 0.6888; 0.0028 0.1649 0.9388; 0.1584 0.4115 0.9425; 0.0235 0.5161 0.1869; 0.1506 0.7695 0.1819; 0.0019 0.6735 0.4464; 0.1842 0.9304 0.4517; 0.9921 0.5034 0.6940; 0.1791 0.7489 0.7025; 0.9966 0.6721 0.9387; 0.1678 0.9251 0.9349; 0.3300 0.0048 0.1879; 0.5001 0.2382 0.1885; 0.3359 0.1508 0.4508; 0.5153 0.4043 0.4307; 0.3356 0.0079 0.6720; 0.5087 0.2660 0.6967; 0.3322 0.1676 0.9352; 0.5124 0.4011 0.9149; 0.3386 0.4718 0.1603; 0.4956 0.7715 0.1741; 0.3330 0.6796 0.4457; 0.4825 0.9291 0.4469; 0.3125 0.5308 0.7415; 0.4758 0.7482 0.7088; 0.3302 0.6793 0.9343; 0.5163 0.9337 0.9414; 0.6644 0.9974 0.1714; 0.8350 0.2282 0.1839; 0.6706 0.1626 0.4379; 0.8333 0.4171 0.4617; 0.6638 0.9990 0.6867; 0.8333 0.2453 0.6974; 0.6667 0.1459 0.9464; 0.8356 0.4130 0.9469; 0.6476 0.4910 0.1722; 0.8433 0.7573 0.1841; 0.6584 0.6661 0.4790; 0.8299 0.9156 0.4375; 0.6471 0.4816 0.7051; 0.8292 0.7517 0.7000; 0.6637 0.6665 0.9386; 0.8139 0.9282 0.9482"}}, "run_times": ["one phase's search with PET-MAD, and its r²SCAN+rVV10 relaxations in our DFT code, 2 runs (96 atoms): 212 to 244 s each on 8 vCPUs (Intel Xeon).", "r²SCAN+rVV10 relaxations and responses to fields and strains, for 1 phase, in our DFT code (96 atoms): 938 s on 16 vCPUs (Intel Xeon).", "the phases relaxed again in r²SCAN, in our DFT code, with steps from PET-MAD (96 atoms): 65 s on 8 vCPUs (Intel Xeon).", "r²SCAN relaxations and responses to fields and strains, for 1 phase, in our DFT code (96 atoms): 831 s on 16 vCPUs (Intel Xeon).", "the phases relaxed again in PBEsol, in our DFT code, with steps from PET-MAD (96 atoms): 35 s on 8 vCPUs (AMD EPYC).", "PBEsol relaxations and responses to fields and strains, for 1 phase, in our DFT code (96 atoms): 480 s on 16 vCPUs (Intel Xeon).", "the phases relaxed again in LDA, in our DFT code, with steps from PET-MAD (96 atoms): 40 s on 8 vCPUs (AMD EPYC).", "LDA relaxations and responses to fields and strains, for 1 phase, in our DFT code (96 atoms): 280 s on 16 vCPUs (Intel Xeon).", "HSE06 relaxations and responses to fields and strains, for 1 phase, in our DFT code (96 atoms): 5,087 s on 16 vCPUs (AMD EPYC)."]}